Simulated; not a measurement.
{"formula": "Ba5Ga6O14", "space_group": "Cmc2_1", "property": "Bader charges", "method": {"name": "r²SCAN, with Bader's analysis of the density", "program": "our DFT code", "known_error": "In our tests on over 100 crystals, our DFT code's and VASP's mean charges of an element differed by 0.01 e in the median, and by about 0.3 e at most, in perchlorates, where our DFT code's match a calculation with all the electrons."}, "notes": ["Sites are numbered by element in the order of the structure's list, and are given only where an element's atoms differ by 0.05 e or more.", "A Bader charge is not an oxidation state: in a salt it's usually smaller, and in an alloy it also counts how the atoms share the space.", "Our own script averages the atoms' charges, and gives any maximum of the density on a bond between two like atoms of a non-metal or metalloid to those atoms.", "The remaining notes are on the crystal's structure and ground state.", "The gap in r²SCAN is typically 20 to 30% too narrow, by our tests."], "structure": {"cell": {"a": 12.083, "b": 11.72, "c": 11.445}, "sites": [["Ba", "4a", 0, 0.0113, 0], ["Ba", "8b", 0.1433, 0.3345, 0.0407], ["Ba", "8b", 0.1539, 0.3652, 0.4706], ["Ga", "4a", 0, 0.1987, 0.2796], ["Ga", "4a", 0, 0.4922, 0.7584], ["Ga", "8b", 0.1364, 0.1545, 0.7362], ["Ga", "8b", 0.2413, 0.0959, 0.2573], ["O", "4a", 0, 0.1615, 0.6653], ["O", "4a", 0, 0.1936, 0.1234], ["O", "4a", 0, 0.355, 0.3132], ["O", "4a", 0, 0.494, 0.5995], ["O", "8b", 0.128, 0.4428, 0.8367], ["O", "8b", 0.127, 0.1434, 0.3569], ["O", "8b", 0.1504, 0.151, 0.8935], ["O", "8b", 0.2056, 0.0261, 0.6616], ["O", "8b", 0.2183, 0.2764, 0.6709]], "relaxed_in": "r²SCAN", "starting_structure": "a calculated one from the Materials Project"}, "values": {"mean_charges_e": {"Ba": 1.59, "Ga": 1.89, "O": -1.38}, "charges_of_unlike_sites_e": {"Ba1": 1.62, "Ba2": 1.57, "Ba3": 1.58}, "mean_basin_volumes_Å3": {"Ba": 24.1, "Ga": 9.3, "O": 16.3}}, "ground_state": {"method": "r²SCAN", "program": "our DFT code", "energy_above_hull_meV_per_atom": 42, "magnetic_order": "none"}, "run_times": {"this_property": ["Our DFT code, r²SCAN single point with Bader charges (50 atoms, 60 k-points): 62 s on 16 vCPUs (AMD EPYC)."]}}